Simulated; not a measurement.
{"formula": "WSeS", "space_group": "P-3m1", "property": "refractive index and optical absorption", "method": {"name": "r²SCAN+rVV10 by independent particles, moved to HSE06's gap, without excitons, local fields, phonons or spin–orbit coupling", "program": "our DFT code", "known_error": "In our tests on 54 crystals with direct gaps over 1.2 eV, it missed the refractive index measured below the gap by 3% on average, while Abbe numbers were about a quarter too high, and absorption near the edge was often only half the measured."}, "notes": ["Local fields would lower the index and the absorption most for light polarised perpendicular to its layers. In our tests on four layered semiconductors, that index less the one within the layers was 0.2 to 0.6 too high, so a large birefringence may be half the real one, and a small one many times too small or of the wrong sign. If p, d or f levels of W form a band edge, spin–orbit coupling mixes them, which can shrink the spread between polarisations.", "The onsets share the error of HSE06's gap. In our tests on 150 semiconductors to which it gave 1 to 4 eV, HSE06 missed the measured gap by 0.3 eV on average, and was up to about 1 eV too narrow in ionic ones."], "caution": "Some of these results are doubtful; see the notes after them.", "structure": {"cell": {"a": 3.234, "c": 12.829}, "sites": [["W", "2d", "1/3", "2/3", 0.2402], ["Se", "2d", "1/3", "2/3", 0.6274], ["S", "2d", "1/3", "2/3", 0.879]], "relaxed_in": "r²SCAN+rVV10", "starting_structure": "a calculated one from the Materials Project"}, "values": {"refractive_index_at_long_wavelengths": 3.38, "electronic_permittivity": 11.4, "refractive_index_at_589_nm": 4.2, "refractive_index_at_589_nm_by_polarisation": {"across c": 4.65, "along c": 3.13}, "birefringence_at_long_wavelengths": 0.684, "birefringence_at_589_nm": 1.523, "abbe_number": null, "onset_of_direct_absorption_at_1_per_μm_eV": 2.11, "onset_above_band_gap_eV": 0.72, "onset_of_direct_absorption_at_10_per_μm_eV": 2.28, "direct_absorption_at_589_nm_per_μm": 0, "efficiency_of_an_ideal_solar_cell_0.5_μm_thick_by_direct_absorption_percent": 11.9}, "ground_state": {"method": "r²SCAN+rVV10", "program": "our DFT code", "energy_above_hull_meV_per_atom": 11, "magnetic_order": "none"}, "notes_on_the_results": {"notes": ["Every transition is moved up by 0.34 eV, which makes the least direct gap 2.11 eV, as in HSE06. The band gap in HSE06 is 1.39 eV, and without phonons nothing is absorbed between the two.", "The transition across r²SCAN+rVV10's least direct gap, at K, is allowed: its Kane energy 2|p|²/m is 3.5 eV, as a mean over polarisations (5.2 across c and 0.00 along c). That is summed over the 2 transitions within about 0.03 eV of the lowest.", "Some polarisation reaches 1 per μm at 2.11 eV, and at 2.67 eV all of them do, a spread of 0.56 eV. By axis, it is first reached at 2.11 eV across c and 2.67 eV along c.", "Up to 9 eV, the mean ε₂, smoothed, has peaks of 14 at 3.6 eV, 15 at 4.9 eV and 13 at 6.6 eV.", "The mean index rises by 0.3280 from 656 to 486 nm, for an Abbe number of 9.8, which doesn't count, since the crystal absorbs at or near those wavelengths.", "Sunlight (AM1.5G) offers 33.3 mA/cm² above the band gap of 1.39 eV, of which a film 500 nm thick on a mirror, with no reflection at its front, absorbs 12.2. With only the radiative loss of a perfect absorber with that gap, a film's efficiency would be 11.9%. That counts only direct absorption. With so indirect a gap a real film also absorbs with a phonon's help, as silicon does, and could be far more efficient.", "Spin–orbit coupling, which is left out, narrows the least direct gap by 0.23 eV, and may move the onsets by as much. The absorption at 589 nm could then be much stronger.", "The remaining notes are on the crystal's structure and ground state.", "Only estimates put some other structures of this formula higher, so one may still be lower. They rest on stored DFT results in VASP's r²SCAN+rVV10, shifted by a fit to the scale of our DFT code's r²SCAN+rVV10. Only the shift depends on structures that a learned potential relaxed.", "At its size, the gap in r²SCAN+rVV10 is typically 20 to 40% too narrow, by our tests, and can be under half the real one."]}, "run_times": {"this_property": ["Our DFT code, HSE06 single point with band energies (6 atoms, 225 k-points, bands at 3 k-points): 75 s on 16 vCPUs (AMD EPYC).", "Our DFT code, HSE06 single point (6 atoms, 225 k-points): 34 s on 16 vCPUs (AMD EPYC).", "Our DFT code, r²SCAN+rVV10 single point with independent-particle optics, 2 runs (6 atoms, 288 k-points): 17 s (1 k-point for the optics, 21 empty bands) and 4.0 min (34 empty bands) on 4 vCPUs (Intel Xeon).", "Together these used 46 vCPU-minutes."]}}